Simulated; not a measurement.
{"formula": "CsNO2", "space_group": "P3_121", "property": "point defect", "of": {"defect": "interstitial Cs"}, "method": {"name": "r²SCAN supercell at one k-point, searched from several starting structures in PBEsol, corrected for its size, and set against HSE06's band edges", "program": "VASP 6.6.1, with our DFT code for the band edges and the permittivity, and pydefect 0.10.1 for the correction"}, "notes": ["Charges from +1 to −1 were calculated, in a supercell of 48 atoms whose images lie 9.9 Å apart. There, at one mean-value k-point, away from Γ, VASP relaxed four defect structures with PBEsol, and then, with r²SCAN, the best at each charge that the defect held. A relaxation stops, often at its first step in the second functional, once it is predicted to gain under 4 meV more in the first or 8 meV in the second, and that gain is counted. One that runs out of steps may have up to 50 meV left. The size correction (after Kumagai and Oba) uses a static permittivity of 6.1 to 6.8 by axis.", "Only its likeliest places were calculated, so a lower one may have been missed.", "The remaining notes are on the crystal's structure and ground state.", "The gap in r²SCAN is typically 20 to 30% too narrow, by our tests."], "caution": "Some of these results are doubtful; see the notes after them.", "structure": {"cell": {"a": 5.934, "c": 7.889}, "sites": [["Cs", "3a", 0.303, 0, "1/3"], ["N", "3b", 0.3166, 0, "5/6"], ["O", "6c", 0.1087, 0.4847, 0.0524]], "relaxed_in": "r²SCAN", "starting_structure": "a calculated one from the Materials Project"}, "values": {"stable_charges": null, "transition_levels": null, "formation_energy_with_fermi_level_at_valence_band_top_eV": null, "formation_energy_with_fermi_level_in_mid_gap_eV": null}, "ground_state": {"method": "r²SCAN", "program": "our DFT code", "energy_above_hull_meV_per_atom": 0, "magnetic_order": "none"}, "notes_on_the_results": {"notes": ["The band edges are HSE06's, by our DFT code, 4.3 eV apart. Aligned by the mean electrostatic potential, HSE06's valence-band top lies 0.87 eV below r²SCAN's, and its conduction-band bottom 0.64 eV above r²SCAN's, whose gap is 2.79 eV with the supercell's settings. Unless it is said below, a deep level stays put while those edges move, so its depth changes by that edge's shift.", "The defect's levels aren't settled, since at a charge of +1 and −1 the whole cell rearranged. Started from the same rearrangement, the perfect supercell gains nothing that matters in PBEsol, so the rearrangement is the defect's own, and reaches too far for this cell.", "These further numbers aren't settled. A state at a charge of +1 isn't counted, since the whole cell rearranged. r²SCAN has only that state, and so no level. The formation energy in mid-gap is then 0.71 eV, under the conditions of growth that favour the defect most."], "on_the_method": {"known_error": "This sort of defect wasn't checked systematically, but donors' levels deeper than 0.1 eV were 0.4 eV from measured ones on average, and anion vacancies' 0.6 eV; formation energies were 0.5 eV off for Schottky and Frenkel pairs, nearly all in halides, and a like calculation of neutral oxygen vacancies was 0.8 eV off."}}, "run_times": {"this_property": ["Our DFT code, r²SCAN single point (12 atoms, 36 k-points): 9 s on 4 vCPUs (Intel Xeon).", "Our DFT code, HSE06 single point with band energies (12 atoms, 36 k-points, bands at 3 k-points): 27 s on 16 vCPUs (AMD EPYC).", "Our DFT code, r²SCAN single point with band energies (12 atoms, 100 k-points, bands at 4 k-points): 20 s on 4 vCPUs (Intel Xeon).", "Our DFT code, r²SCAN DFPT Γ-point phonons, permittivity and Born charges with their ground state (12 atoms, 100 k-points, further k-points of its own for the field's response): 17 s on 16 vCPUs (AMD EPYC).", "pydefect, finite-size charge corrections, 7 runs: 2 to 3 s each on 4 vCPUs, summing to 16 s.", "Its runs, timed or not, include those on the perfect crystal, and any on an element, but not those behind its hull of competing phases."]}}